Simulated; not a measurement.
{"formula": "Sr3(BO3)P", "space_group": "P6_3/mmc", "property": "large polarons", "method": {"name": "r²SCAN, by Fröhlich's model and Feynman's solution of it, from the band masses, the Born charges and the vibrations at Γ", "program": "dft", "known_error": "In our tests on six simple semiconductors and halides, the electrons' coupling lay within 20% of the value that follows from measurements in five (listed by Devreese, arXiv:cond-mat/0004497) and was half of it in CuCl (whose measured phonon we took from memory), and holes, edges of d or f bands and compounds of Pb, Bi or Po weren't tested."}, "notes": ["Masses are in electron masses, at the polar phonons' energy from each band edge, and α is the Fröhlich coupling. The model leaves out short-range forces, which can trap a carrier whatever its α.", "The remaining notes are on the crystal's structure and ground state.", "The gap in r²SCAN is typically 20 to 30% too narrow, by our tests."], "values": {"electron_frohlich_coupling": 1.49, "electron_polaron_binding_meV": 64, "electron_polaron_mass_m_e": 0.42, "hole_frohlich_coupling": 4.18, "hole_polaron_binding_meV": 190, "hole_polaron_mass_m_e": null, "mean_longitudinal_polar_phonon_meV": 43}, "structure": {"cell": {"a": 5.262, "c": 12.742}, "sites": [["Sr", "2b", 0, 0, 0.25], ["Sr", "4f", "1/3", "2/3", 0.6009], ["B", "2c", "1/3", "2/3", 0.25], ["P", "2a", 0, 0, 0], ["O", "6h", 0.4845, 0.969, 0.25]], "relaxed_in": "r²SCAN", "starting_structure": "a measured one from the Crystallography Open Database"}, "ground_state": {"method": "r²SCAN", "program": "dft", "energy_above_hull_meV_per_atom": 0, "magnetic_order": "none"}, "notes_on_the_results": {"notes": ["ε∞ is 4.39 and ε₀ is 11.9, and 1/ε∞ − 1/ε₀, as a mean over directions, is 0.144. The longitudinal polar modes that screen most lie between 32 and 91 meV.", "Electrons, at Γ: the conductivity mass is 0.32, and α uses ⟨√m⟩² = 0.32. Summed over the polar modes, α is 1.49, and with a mean phonon of 42 meV the length √(ħ/2mω) is 16.8 Å. The polaron is bound by 64.3 meV, and its mass is 0.42. Another valley at M, 0.12 eV further from the gap, is left out.", "Holes, at K: the conductivity mass is 1.2, and α uses ⟨√m⟩² = 2.5. Summed over the polar modes, α is 4.18, and with a mean phonon of 43 meV the length √(ħ/2mω) is 5.9 Å. The polaron is bound by 190 meV, and its mass is 7.4. With the band's anisotropy, the coupling adds to the polaron's mass, to first order, as α = 7.37 would in a round band. By direction and band, the masses run from about 0.42 to 14 or more, so one mass stands for them only roughly. The polaron's mass counts as no value, since at so strong a coupling it rises steeply with any error in α, and the carrier may trap itself. The conductivity mass and the polaron's mass are unsure, since they depend on how the band is interpolated and averaged between the calculated directions.", "Each band within 0.12 eV of an edge is calculated out to 0.4 Å⁻¹ from it, and interpolated smoothly between the calculated directions. The conductivity mass is from the carriers' mean squared speed in those bands, by Boltzmann's weights. Their kT is set to two fifths of the phonons' energy, so that a parabolic band's current would be carried at that energy.", "For the coupling and the range of masses, a band is taken as a parabola in each direction, which understates α and the polaron's mass where it flattens further out. Where it doesn't reach the phonons' energy, the parabola is fitted where it comes nearest to that, and is rough. In the coupling, a split-off band counts by its Boltzmann factor at 300 K, or is left out if it's over 0.04 eV away and flat in some direction. A polaron's mass is the conductivity mass times the factor that Feynman's whole solution gives for the ellipsoid that best fits its band."]}, "run_times": {"this_property": ["r²SCAN DFPT Γ-point phonons, permittivity and Born charges with their ground state (16 atoms, 75 k-points, 144-point k-mesh for the field's response in a reduced basis): 3.0 min on 16 vCPUs (AMD EPYC).", "r²SCAN single point with band energies, 4 runs (16 atoms, 50 k-points): from 5 s (bands at 1 k-point) to 15 s (bands at 42 k-points) on 4 vCPUs (AMD EPYC), summing to 36 s.", "r²SCAN single point with band energies (16 atoms, 50 k-points, bands at 57 k-points): 5 s on 16 vCPUs (AMD EPYC).", "Together these used 53 vCPU-minutes."]}}